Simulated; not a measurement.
{"fragment": "WCl4", "formula": "WCl4", "face": "W(110)", "about": "Part of a network of reactions for the thermal atomic layer deposition of W on itself. The slab was cut from the crystal at rev-vdW-DF2's lattice (a = 3.172 Å), and is 6.7 Å thick, with its lowest 50% of atoms held. In rev-vdW-DF2's tests of this slab with Cl, CO and an adatom, a finer k-mesh than the energies' moved an energy of adsorption by up to 0.04 eV (2.1%), a wider cell (where the site was the same) by 0.010 eV (0.5%), and more held layers by 0.02 eV (0.8%), where the percentages are of those energies' mean size.", "method": "Plane-wave PAW DFT. rev-vdW-DF2 made the structures and vibrations, from starts that learned potentials proposed, and r²SCAN+rVV10, optB88-vdW and RPBE are single points on those structures. optB88-vdW is close kin to rev-vdW-DF2, so their agreement shows little, and RPBE has no dispersion, so it binds large fragments too weakly. A star marks what is adsorbed. Each fragment is alone in its cell on a clean face, where a film that grows is crowded and rough. Energies are electronic, with no zero-point energy unless they say so. The slab is W64, with its lowest 32 atoms held, in a cell of 1.14 nm² by 22.5 Å, with a dipole correction. Its k-mesh is 3×3 for structures and 3×3 for energies, which are extrapolated from a Gaussian smearing of 0.2 eV. Each energy had a search for lower electronic states. rev-vdW-DF2's also tested for a magnet, and the other methods have spin only where it found one. Free molecules and solids were relaxed in rev-vdW-DF2 too, in cells and meshes of their own, and each method has one cutoff for them and the slab. Atoms count as bonded within 1.22 times the sum of their covalent radii plus 0.1 Å, and hollows of different stacking aren't told apart. Wavenumbers are with the slab held still, so by the reduced mass the stretch of a bond to one of its atoms is too low, by up to about half where that atom is much the lighter.", "search": "The learned potential PET-MAD relaxed 112 starts, which were made by docking it at random sites. It then tried 96 changes to the lowest. Another learned potential relaxed 144 more starts. DFT relaxed 5 of the proposed structures.", "known_errors": ["Against 9 binding energies of H, O and small molecules on Ru, Rh and Ir, derived from measurements, the mean absolute error was 0.33 eV (29% of the mean size) in rev-vdW-DF2, 0.49 (43%) in r²SCAN+rVV10, 0.33 (29%) in optB88-vdW and 0.29 (25%) in RPBE. In rev-vdW-DF2, all of them were too strong. RPBE's error is mostly that of NH₃ and two alkanes, which it binds too weakly or not at all. In rev-vdW-DF2, 7 differences between them of over 0.2 eV (0.61 on average) were 25% off, and 100% had the right sign. So rev-vdW-DF2 missed our pass mark (0.2 eV and 25%, with differences under 50% off and 85% right in sign). Trends between faces are barely tested. No measured case had a halogen, a precursor or a large ligand, or was on Mo or a compound.", "In all 26 whole reactions that were checked against tabulated enthalpies (of metal halides, carbonyls and RuO₄), all four methods put the way from the gaseous precursor to the film too far uphill, by a mean 1.6 to 1.9 eV a molecule (47% to 57% of the mean size). Their spread doesn't show this error, and how it's shared among the steps is unknown.", "A random 75 early fragments were searched again, about three times as hard and from another seed. In rev-vdW-DF2 that found a state over 0.1 eV lower (3% of a mean formation energy) in 6 of them, by at most 0.8 eV. The larger ones among them had had about 50 to 65 starts on PET-MAD, where later ones have 112."], "first_starts_that_became_something_else_on_PET-MAD": {"WCl3* + Cl*": 9, "WCl* + 3 Cl*": 8, "WCl2* + 2 Cl*": 7}, "adsorption_energy_eV": {"reaction": "WCl4(g) → WCl4*", "unpaired_electrons_in_the_gas": 2, "rev-vdW-DF2": -5.45, "r²SCAN+rVV10": -5.6, "optB88-vdW": -5.3, "RPBE": -3.36, "range": "2.24 eV, 45% of their mean size (0.30 eV without RPBE)", "signs": "agree"}, "formation_energy_eV": {"reaction": "W(solid) + 4 HCl(g) → WCl4* + 2 H2(g)", "rev-vdW-DF2": -5.28, "r²SCAN+rVV10": -5.68, "optB88-vdW": -5.46, "RPBE": -3.4, "range": "2.28 eV, 46% of their mean size (0.40 eV without RPBE)", "signs": "agree"}, "desorption": {"about": "Whole, by detailed balance with an ideal gas, assuming that every collision sticks with no barrier, on 15 sites a nm². It may react sooner. The adsorbate's atoms vibrate harmonically on a rigid slab, with imaginary modes and those under 50 cm⁻¹ raised to that, which understates the entropy of what is loosely bound.", "°C": [200, 300, 400], "rev-vdW-DF2_zero_point_change_on_adsorbing_eV": 0.03, "free_energy_of_adsorption_at_10_Pa_eV": {"rev-vdW-DF2": [-3.96, -3.67, -3.37], "r²SCAN+rVV10": [-4.11, -3.81, -3.52], "optB88-vdW": [-3.81, -3.51, -3.22], "RPBE": [-1.87, -1.57, -1.28]}, "log10_rate_constant_per_s": {"rev-vdW-DF2": [-38.6, -28.6, -21.7], "r²SCAN+rVV10": [-40.1, -29.9, -22.8], "optB88-vdW": [-36.9, -27.3, -20.5], "RPBE": [-16.3, -10.2, -6.0], "range": [23.8, 19.7, 16.8], "range_without_RPBE": [3.2, 2.6, 2.3]}}, "in_rev-vdW-DF2": {"bonded": "W to 4 W; Cl to 1 W (×3); Cl to 2 W", "bonds_to_the_slab_Å": {"W1–W(s)": [2.59, 2.68, 2.96, 3.07], "Cl2–W(s)": [2.55], "Cl3–W(s)": [2.58, 2.67], "Cl4–W(s)": [2.55], "Cl5–W(s)": [2.55]}, "own_bonds_Å": {"W1–Cl2": 2.41, "W1–Cl3": 2.59, "W1–Cl4": 2.39, "W1–Cl5": 2.43}, "bader_charge_e": -1.36, "bader_charges_e": {"W1": 0.89, "Cl2": -0.57, "Cl3": -0.58, "Cl4": -0.56, "Cl5": -0.55}, "work_function_eV": {"clean": 5.02, "with_it": 4.72}, "d_band_centre_of_the_bonded_atoms_when_clean_eV": 0.0, "largest_move_of_a_slab_atom_Å": 0.11, "wavenumbers_cm-1": "49 62 74 111 119 135 151 157 160 176 186 219 271 291 300", "poses_and_their_eV_above_it_on_the_structures_mesh": [["W to 4 W; Cl to 1 W (×3); Cl to 2 W", 0.0], ["W to 4 W; Cl to 2 W (×2); Cl to 1 W (×2)", 0.01], ["W to 4 W; Cl to 1 W (×4)", 0.04], ["W to 4 W; Cl to 2 W (×2); Cl to 1 W (×2)", 0.13]], "structure_Å": "W1 0.00 0.00 2.09; Cl2 -1.80 1.50 2.64; Cl3 2.03 1.60 2.24; Cl4 1.74 -1.55 2.61; Cl5 -1.67 -1.71 2.55; W(s) -1.11 -1.39 0.09; W(s) -1.97 1.27 0.11; W(s) 1.65 -1.38 0.07; W(s) 0.77 1.30 -0.01; W(s) 3.53 1.24 0.06"}, "run_times": ["a search for a fragment's poses with the learned potential PET-MAD (69 atoms): 481 s on 16 vCPUs (Intel Xeon).", "relaxations with a learned potential, and not DFT (69 atoms): 23 s on one shared H100.", "rev-vdW-DF2 relaxation of a slab, 6 runs (64 to 69 atoms): 78 to 644 s each on 16 vCPUs (AMD EPYC, Intel Xeon).", "rev-vdW-DF2 single point on a slab, with a search for lower electronic states, 4 runs (64 to 69 atoms): 35 to 1,024 s each on 16 vCPUs (AMD EPYC, Intel Xeon).", "r²SCAN+rVV10 single point on a slab, with a search for lower electronic states, 2 runs (64 to 69 atoms): 196 to 906 s each on 16 vCPUs (Intel Xeon).", "optB88-vdW single point on a slab, with a search for lower electronic states, 2 runs (64 to 69 atoms): 48 to 75 s each on 16 vCPUs (AMD EPYC).", "RPBE single point on a slab, with a search for lower electronic states, 2 runs (64 to 69 atoms): 35 to 36 s each on 16 vCPUs (AMD EPYC).", "rev-vdW-DF2 force constants of an adsorbate by finite differences in the DFT code (69 atoms): 824 s on 16 vCPUs (AMD EPYC)."]}